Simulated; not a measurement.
{"formula": "BaVSe3", "space_group": "Cmc2_1", "property": "relaxed structure and formation energy", "method": {"name": "r²SCAN+rVV10", "program": "dft"}, "notes": ["A learned potential took the relaxation's first steps, and DFT finished it. No distortion of lower symmetry was looked for, except any that an order of spins or orbitals brings, so the crystal may be unstable against one.", "The hull is built from a list of measured and predicted phases of these elements, in the same method. Most of those were relaxed by a learned potential and then loosely by DFT, which in a few left the potential's cell as it was.", "In our tests the cohesive energies of 22 transition metals missed by 0.4 eV per atom on average, and a compound carries its elements' errors in proportion.", "A label such as Se1 counts that element's sites, in the structure's order.", "The formation energy is relative to bcc Ba, bcc V and trigonal Se.", "The relaxed crystal is itself among the listed phases, one from the Materials Project.", "r²SCAN+rVV10 can give a metal moments that are too large, or that the real one lacks, and can choose the wrong order."], "caution": "Some of these results are doubtful; see the notes after them.", "values": {"formation_energy_eV_per_atom": -1.487, "energy_above_hull_meV_per_atom": 0, "cohesive_energy_eV_per_atom": 4.54, "band_gap_eV": 0.0, "states_at_fermi_level_per_eV_per_atom": 0.04, "unenhanced_sommerfeld_coefficient_mJ_per_K2_per_mol_of_atoms": 0.1, "density_g_per_cm3": 5.65, "volume_Å3_per_atom": 25.01, "magnetic_order": "ferromagnetic", "kind_of_order_is_decided_in_this_method": true, "net_moment_μB_per_formula_unit": 1.0, "dimensions_of_bonding": 3, "is_polar": true, "nearest_neighbours_Å": {"V–Se": 2.28, "Ba–Se": 3.43}, "neighbours": {"Ba": "12 Se at 3.43 to 3.64 Å [BaSe₁₂ anticuboctahedron]", "V": "6 Se (5 at 2.28 to 2.53 and 1 at 2.87 Å) and 2 V at 3.03 Å [VSe₆ octahedron, uneven bonds, angles 80 to 103°]", "Se1": "2 V at 2.28 and 2.87 Å (71° apart) and 4 Ba (1 at 3.45, 2 at 3.56 and 1 at 3.61 Å)", "Se2": "2 V at 2.49 and 2.53 Å (74° apart) and 4 Ba at 3.43 to 3.64 Å"}, "lowest_mixture_of_other_formulas": [{"formula": "V5Se8", "space_group": "C2/m", "share_of_atoms": 0.52, "formation_energy_eV_per_atom": -0.987, "structure_is_from": "the Materials Project"}, {"formula": "BaSe", "space_group": "Fm-3m", "share_of_atoms": 0.32, "formation_energy_eV_per_atom": -2.395, "structure_is_from": "the Materials Project"}, {"formula": "BaSe3", "space_group": "P-42_1m", "share_of_atoms": 0.16, "formation_energy_eV_per_atom": -1.266, "structure_is_from": "the Materials Project"}], "energy_above_that_mixture_meV_per_atom": -5}, "measured": ["Measured on BaVSe3 (P63/mmc): volume 24.87 Å³/atom (diffraction)."], "structure": {"cell": {"a": 7.103, "b": 11.937, "c": 5.901}, "sites": [["Ba", "4a", 0, 0.1613, 0], ["V", "4a", 0, 0.4717, 0.2717], ["Se", "4a", 0, 0.3235, 0.5162], ["Se", "8b", 0.2445, 0.4179, 0.9889]], "relaxed_in": "r²SCAN+rVV10", "before_relaxation": {"source": "a calculated one from the Open Quantum Materials Database", "space_group": "Cmc2_1", "cell": {"a": 7.06, "b": 12.075, "c": 5.879}, "sites": [["Ba", "4a", 0, 0.1634, 0], ["V", "4a", 0, 0.4757, 0.2571], ["Se", "4a", 0, 0.3278, 0.5172], ["Se", "8b", 0.2478, 0.4159, 0.9897]]}}, "notes_on_the_results": {"notes": ["The states at the Fermi level are averaged over about 0.1 eV. Its bands overlap so little that this average may be what gives it most of them, so they and the Sommerfeld coefficient are only rough.", "Through its 12 Se, Ba shares faces with 8 Ba and 6 V, and corners with 6 Ba and 6 V. Through its 6 Se, V shares faces with 6 Ba and 2 V, and corners with 6 Ba.", "Another structure of this formula, a measured one (COD 1521756) in space group P6_3/mmc, lies 14 meV per atom above the crystal.", "Not all of this formula's structures in our list were calculated, and another may lie nearer to the crystal in energy than the one that is 14 meV per atom higher.", "It has no gap, as the valence and conduction bands overlap, by at least 0.07 eV.", "Its bands, in r²SCAN+rVV10, touch or overlap only slightly, and that functional can close a real gap."], "on_the_method": {"known_error": "On compounds with a large volume per atom in our tests, it missed measured formation enthalpies by 0.06 eV per atom and volumes by 1.7% on average. Its competing phases and elements may have used any of our builds. Put on one zero, their energies agreed within 0.13 meV per atom in nine of ten, but about one magnetic run in fifty ended in another state."}}, "run_times": {"relaxation_and_ground_state": ["The learned potential PET-OMat, first guess at the structure, which DFT may not use (10 atoms): 9 s on 4 vCPUs (Intel Xeon).", "r²SCAN+rVV10 single point, 2 runs (10 atoms): 20 s (192 k-points, light settings) and 29 s (48 k-points, spin-polarised) on 4 vCPUs (Intel Xeon).", "r²SCAN+rVV10 single point, 14 runs (spin-polarised): from 13 s (10 atoms, 252 k-points, light settings) to 51 s (20 atoms, 126 k-points, light settings) on 16 vCPUs, summing to 5.7 min.", "r²SCAN+rVV10 relaxation (10 atoms, 160 k-points, spin-polarised, 7 steps): 30 s on 16 vCPUs (AMD EPYC).", "r²SCAN+rVV10 single point with band energies, 2 runs (10 atoms, 448 k-points, spin-polarised): 29 s (bands at 12 k-points) and 53 s (bands at 172 k-points) on 16 vCPUs (AMD EPYC).", "Together these used 2.1 vCPU-hours."]}}